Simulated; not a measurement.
{"material": "amorphous SiO₂/largely crystalline HfO₂ with an oxide layer of 75% Ba and 25% Ge", "family": "dipole layers between amorphous silica and largely crystalline hafnia", "design": {"dopant": "Ba", "codopant": "Ge", "share": 25}, "added_cations_1e14_per_cm2": {"Ba": 5.44, "Ge": 1.81}, "method": "Learned potentials made this structure. NEP89 quenched the two films, and PET-MAD relaxed them, and then, with every mass set to 25 u, melted the middle of the stack at 5000 K, held it at 3200 K for 4.5 ps, cooled it to 1400 K in 9 ps and then to 100 K, and relaxed it. r²SCAN at 500 eV (PAW, Γ point, dipole correction) then relaxed it for up to 12 steps, towards 0.12 eV/Å. Atoms tagged 0 stayed where the potentials put them, and those tagged 2 moved as one body. The undoped stacks' and crystalline oxides' values were calculated beforehand in the DFT code, with the same PAW files. A threshold shift is the vacuum step of a blank, which is the same stack with a layer of HfO₂, less this stack's.", "check_against_measurements": "This method missed its check: for six elements, differences between mean shifts were 0.32 V off, where 0.25 was allowed and predicting no change gives 0.44. That supports a large change's direction, and not its size. The other quantities are unchecked. No measured shift was compared for Ba. No measured shift was compared for Ge.", "limits": "There is no silicon channel, gate metal or fixed charge, and the layer was put at the interface by hand. The potentials have no explicit long-range electrostatics. PET-MAD's energies favour large dipoles more than r²SCAN's do, so it probably exaggerates differences between layers. The slab's free faces can set its gap. The melt's height is fixed by an assumed volume for each oxide, which the added thickness mostly repeats.", "note": "This is one small glass. Its step scatters from glass to glass by 0.6 to 1.2 V, depending on the layer, so only the mean of many is a prediction. A state's shares are as the DFT code divides it among the atoms, and another division would give other shares.", "zero_of_the_shifts": "The blank only adds HfO₂ to HfO₂, which should shift nothing, yet its vacuum step lies 0.26 ± 0.05 V from that of the stack with no layer, for an unknown cause. So the zero of these shifts is unsure by about that much, and those from the blank were mostly more negative than the measured ones.", "threshold_shift_of_all_cells_V": {"mean": -1.152, "standard_error": 0.093, "cells": 126, "mean_from_the_stack_with_no_layer": -0.889}, "r2SCAN": {"vacuum_step_hafnia_less_silica_eV": -1.609, "slab_gap_eV": 3.285, "highest_filled_state_shares": {"Si": 0.05, "O": 0.94, "Hf": 0.0, "Ge": 0.0, "Ba": 0.01}, "lowest_empty_state_shares": {"Si": 0.0, "O": 0.39, "Hf": 0.61, "Ge": 0.0, "Ba": 0.0}, "threshold_shift_V": 0.988, "largest_force_left_eV_per_angstrom": 0.119, "dopants": {"Ba": {"effective_coordination_number": 5.79, "oxygen_bond_angstrom": 2.741, "share_of_its_oxygens_on_Si": 0.61, "share_of_its_oxygens_on_Hf": 0.39}, "Ge": {"effective_coordination_number": 3.91, "oxygen_bond_angstrom": 1.76, "share_of_its_oxygens_on_Si": 0.25, "share_of_its_oxygens_on_Hf": 0.5}}, "Si_O_Si_bridges": 43, "oxygens_on_one_Si": 10, "O_O_bonds": 0}, "structure_from_the_learned_potentials": {"cell_angstrom": [10.5, 10.5, 30.0], "elements": "Si O O Si Si O O O O Si O O O Si O Si O Si O O O O Si O Si Si Si Si O O Si O O O Si Si Si Si O O O O Si O O O Si O O O O O O O O Si O O O O O O O O O Si O Si O Si O Si O O O Hf O O Hf O Hf Hf Hf O O Hf Hf O Hf O O O Hf O Hf O O O O O Hf Hf O O Hf O Hf O O O O O O Hf Hf O O Hf O O O O O Hf O Hf O O O Hf O Hf O O O Hf Hf O O Hf O O O O O Ge Ba Ba O Ba Ge Ba O O O O Ba O O Ba O O", "tags": "011110101110101011011100011100110011010010000101001111111101111000100001212211212121211222211211112122212211112111122122121122222212211212112121111111111111111111", "positions_angstrom": [[6.169, 8.598, 8.656], [1.718, 9.914, 11.236], [10.187, 3.223, 9.733], [0.533, 8.85, 11.428], [7.746, 6.025, 11.335], [3.147, 6.063, 6.897], [1.084, 4.958, 11.06], [7.966, 6.501, 6.154], [5.31, 8.065, 9.95], [4.654, 8.397, 13.623], [9.642, 3.656, 12.431], [3.481, 0.656, 8.317], [4.972, 4.475, 14.176], [1.668, 5.991, 7.587], [3.006, 1.456, 12.018], [1.436, 3.488, 6.288], [1.83, 10.482, 13.843], [0.648, 9.411, 14.278], [7.749, 8.847, 8.848], [0.674, 2.216, 16.362], [5.061, 1.217, 10.352], [1.298, 7.398, 11.598], [9.06, 3.06, 6.634], [9.16, 4.525, 7.278], [2.323, 1.757, 8.504], [10.09, 4.208, 10.954], [5.454, 3.253, 13.24], [1.934, 6.278, 10.609], [2.502, 4.258, 5.275], [5.231, 5.897, 5.497], [8.875, 7.944, 9.544], [8.862, 5.179, 10.552], [0.892, 1.212, 9.026], [1.892, 6.64, 9.067], [5.049, 6.848, 10.997], [0.448, 0.658, 16.792], [6.396, 6.218, 6.641], [2.641, 10.467, 12.45], [6.425, 4.864, 7.578], [9.197, 1.808, 7.667], [5.935, 9.206, 14.188], [5.918, 7.503, 7.497], [6.14, 3.351, 7.001], [2.119, 2.193, 6.952], [5.834, 2.175, 8.071], [3.008, 2.749, 9.663], [3.899, 4.96, 5.924], [3.869, 9.452, 12.664], [10.445, 3.09, 5.693], [4.702, 3.563, 6.252], [0.821, 4.584, 14.835], [10.49, 10.239, 15.518], [3.95, 7.545, 14.765], [1.115, 7.971, 14.708], [6.235, 5.755, 10.791], [3.907, 2.252, 10.946], [3.539, 6.182, 10.942], [8.953, 0.964, 10.219], [7.493, 2.953, 6.119], [4.569, 3.426, 11.813], [8.152, 7.546, 10.966], [10.187, 8.731, 10.056], [9.734, 0.584, 17.874], [9.209, 6.753, 8.485], [0.376, 6.528, 6.666], [5.028, 0.92, 8.735], [5.256, 7.342, 12.517], [9.854, 1.72, 9.149], [5.696, 10.062, 8.235], [9.309, 6.097, 7.036], [1.32, 4.409, 7.648], [8.298, 4.119, 13.286], [7.406, 10.121, 22.907], [6.128, 8.549, 16.914], [2.152, 2.386, 24.673], [5.656, 3.757, 23.198], [2.183, 6.249, 20.8], [7.364, 5.884, 18.933], [3.908, 6.341, 24.3], [7.766, 0.2, 15.264], [2.156, 3.756, 23.2], [5.713, 9.655, 18.7], [9.155, 9.007, 23.2], [3.763, 3.324, 19.039], [5.658, 5.195, 24.724], [7.538, 2.157, 20.595], [0.431, 7.403, 20.572], [7.404, 7.595, 22.716], [0.408, 6.342, 24.3], [0.403, 7.594, 22.716], [9.155, 7.637, 24.674], [3.925, 5.885, 18.95], [2.365, 9.929, 19.33], [5.657, 10.446, 24.723], [2.15, 4.78, 19.299], [2.245, 8.773, 21.046], [0.476, 6.098, 18.966], [9.139, 3.543, 21.074], [2.153, 7.636, 24.676], [1.916, 1.033, 20.441], [2.155, 9.006, 23.202], [7.407, 6.342, 24.3], [3.9, 7.594, 22.717], [7.552, 8.604, 19.034], [0.406, 1.093, 24.298], [0.406, 10.12, 22.91], [0.368, 2.288, 20.68], [5.641, 8.686, 20.871], [4.247, 0.48, 19.567], [0.442, 8.944, 19.17], [0.402, 2.344, 22.714], [5.687, 4.212, 17.208], [9.508, 4.496, 17.208], [9.196, 4.845, 19.202], [7.351, 7.253, 20.556], [9.156, 10.445, 24.724], [3.899, 2.344, 22.714], [5.651, 4.619, 19.096], [0.407, 4.871, 22.911], [2.156, 10.444, 24.724], [2.168, 3.505, 21.088], [5.653, 2.387, 24.669], [9.176, 6.268, 20.733], [3.987, 7.27, 20.554], [2.158, 5.194, 24.725], [3.906, 1.093, 24.298], [9.153, 2.387, 24.67], [3.906, 4.87, 22.91], [5.653, 7.636, 24.672], [9.156, 3.758, 23.198], [5.647, 3.111, 20.902], [7.406, 1.093, 24.297], [3.905, 10.12, 22.91], [9.316, 0.996, 20.662], [1.848, 0.093, 17.449], [5.655, 9.008, 23.199], [3.773, 2.136, 20.582], [7.401, 2.346, 22.713], [7.114, 0.565, 19.423], [9.033, 9.926, 19.402], [9.157, 5.196, 24.724], [9.168, 8.765, 21.097], [7.407, 4.873, 22.908], [3.83, 8.557, 18.845], [7.573, 3.385, 19.081], [6.358, 9.899, 15.788], [7.782, 2.335, 16.641], [2.271, 7.382, 16.789], [7.941, 5.711, 12.913], [6.533, 6.041, 15.635], [0.508, 4.033, 16.406], [7.596, 0.514, 12.385], [10.253, 9.256, 12.828], [5.655, 6.082, 20.806], [0.419, 3.502, 19.168], [7.034, 3.283, 12.623], [2.585, 5.581, 13.613], [8.255, 3.994, 14.842], [5.49, 0.461, 16.994], [3.862, 2.494, 16.223], [2.006, 4.599, 17.235], [5.308, 1.851, 13.986]]}, "structure_after_r2SCAN": {"cell_angstrom": [10.5, 10.5, 30.0], "elements": "Si O O Si Si O O O O Si O O O Si O Si O Si O O O O Si O Si Si Si Si O O Si O O O Si Si Si Si O O O O Si O O O Si O O O O O O O O Si O O O O O O O O O Si O Si O Si O Si O O O Hf O O Hf O Hf Hf Hf O O Hf Hf O Hf O O O Hf O Hf O O O O O Hf Hf O O Hf O Hf O O O O O O Hf Hf O O Hf O O O O O Hf O Hf O O O Hf O Hf O O O Hf Hf O O Hf O O O O O Ge Ba Ba O Ba Ge Ba O O O O Ba O O Ba O O", "tags": "011110101110101011011100011100110011010010000101001111111101111000100001212211212121211222211211112122212211112111122122121122222212211212112121111111111111111111", "positions_angstrom": [[6.169, 8.598, 8.656], [1.892, 9.762, 11.182], [10.17, 3.23, 9.686], [0.65, 8.758, 11.398], [7.834, 6.013, 11.31], [3.147, 6.063, 6.897], [1.226, 4.847, 11.013], [7.966, 6.501, 6.154], [5.35, 8.049, 9.963], [4.836, 8.338, 13.583], [9.757, 3.627, 12.391], [3.481, 0.656, 8.317], [5.192, 4.267, 14.211], [1.668, 5.991, 7.587], [3.044, 1.374, 12.008], [1.436, 3.488, 6.288], [2.06, 10.201, 13.795], [0.853, 9.173, 14.23], [7.749, 8.847, 8.848], [1.461, 1.872, 16.322], [5.078, 1.201, 10.346], [1.371, 7.292, 11.578], [9.06, 3.06, 6.634], [9.16, 4.525, 7.278], [2.323, 1.757, 8.504], [10.202, 4.188, 10.929], [5.604, 3.117, 13.162], [2.019, 6.2, 10.582], [2.502, 4.258, 5.275], [5.231, 5.897, 5.497], [8.892, 7.952, 9.544], [9.04, 5.257, 10.574], [0.892, 1.212, 9.026], [1.892, 6.64, 9.067], [5.134, 6.775, 10.947], [1.106, 0.354, 16.779], [6.396, 6.218, 6.641], [2.824, 10.335, 12.387], [6.425, 4.864, 7.578], [9.197, 1.808, 7.667], [6.194, 9.04, 14.114], [5.918, 7.503, 7.497], [6.14, 3.351, 7.001], [2.119, 2.193, 6.952], [5.834, 2.175, 8.071], [3.017, 2.733, 9.679], [3.899, 4.96, 5.924], [4.152, 9.435, 12.572], [10.445, 3.09, 5.693], [4.702, 3.563, 6.252], [1.3, 4.172, 14.719], [10.906, 9.949, 15.608], [4.091, 7.565, 14.752], [1.215, 7.676, 14.577], [6.343, 5.71, 10.711], [3.922, 2.217, 10.953], [3.634, 6.1, 10.851], [8.976, 0.931, 10.199], [7.493, 2.953, 6.119], [4.614, 3.386, 11.819], [8.163, 7.562, 10.974], [10.232, 8.694, 10.066], [10.467, 0.385, 17.937], [9.209, 6.753, 8.485], [0.376, 6.528, 6.666], [5.028, 0.92, 8.735], [5.304, 7.185, 12.5], [9.854, 1.72, 9.149], [5.696, 10.062, 8.235], [9.309, 6.097, 7.036], [1.32, 4.409, 7.648], [8.402, 4.049, 13.218], [8.138, 9.749, 22.804], [6.868, 8.338, 16.772], [2.884, 2.014, 24.569], [6.388, 3.385, 23.094], [2.894, 5.903, 20.68], [8.08, 5.536, 18.849], [4.64, 5.968, 24.197], [8.167, 0.059, 14.954], [2.888, 3.384, 23.096], [6.422, 9.335, 18.593], [9.887, 8.635, 23.096], [4.447, 2.975, 18.934], [6.39, 4.823, 24.62], [8.261, 1.805, 20.498], [1.137, 7.049, 20.472], [8.136, 7.223, 22.612], [1.14, 5.97, 24.197], [1.135, 7.222, 22.612], [9.888, 7.265, 24.57], [4.669, 5.529, 18.875], [3.104, 9.573, 19.23], [6.389, 10.073, 24.619], [2.876, 4.456, 19.178], [2.966, 8.424, 20.935], [1.165, 5.773, 18.86], [9.868, 3.189, 20.965], [2.885, 7.263, 24.572], [2.629, 0.692, 20.298], [2.887, 8.634, 23.098], [8.139, 5.97, 24.196], [4.632, 7.222, 22.613], [8.267, 8.262, 18.93], [1.138, 0.721, 24.194], [1.138, 9.748, 22.806], [1.083, 1.934, 20.564], [6.368, 8.334, 20.778], [4.961, 0.128, 19.498], [1.141, 8.584, 19.067], [1.134, 1.972, 22.61], [6.377, 3.866, 17.152], [10.193, 4.109, 17.124], [9.9, 4.488, 19.116], [8.073, 6.903, 20.454], [9.888, 10.073, 24.62], [4.631, 1.972, 22.61], [6.377, 4.262, 19.027], [1.139, 4.499, 22.807], [2.888, 10.072, 24.62], [2.88, 3.156, 20.987], [6.385, 2.015, 24.565], [9.893, 5.906, 20.648], [4.714, 6.921, 20.443], [2.89, 4.822, 24.621], [4.638, 0.721, 24.195], [9.885, 2.015, 24.566], [4.638, 4.498, 22.806], [6.385, 7.264, 24.568], [9.888, 3.386, 23.094], [6.364, 2.754, 20.796], [8.139, 0.721, 24.193], [4.637, 9.748, 22.806], [10.02, 0.636, 20.633], [2.494, -0.322, 17.346], [6.387, 8.636, 23.095], [4.476, 1.796, 20.478], [8.133, 1.974, 22.609], [7.826, 0.218, 19.341], [9.734, 9.594, 19.343], [9.889, 4.823, 24.62], [9.883, 8.401, 20.999], [8.139, 4.5, 22.804], [4.563, 8.211, 18.739], [8.302, 3.029, 18.985], [6.862, 9.7, 15.642], [8.427, 2.103, 16.494], [2.354, 7.232, 16.7], [7.987, 5.642, 12.882], [6.816, 5.872, 15.591], [1.195, 3.674, 16.326], [7.599, 0.383, 12.263], [10.409, 9.159, 12.816], [6.382, 5.736, 20.732], [1.153, 3.173, 19.07], [7.158, 3.208, 12.535], [2.904, 5.438, 13.546], [8.427, 3.925, 14.775], [6.092, 0.205, 16.934], [4.437, 2.254, 16.174], [2.673, 4.341, 17.099], [5.494, 1.649, 13.773]]}, "run_times": ["melt and quench of 2 cells with the learned potential PET-MAD, 64 runs (162 atoms): 2,371 to 5,927 s each on 4 vCPUs (AMD EPYC, Intel Xeon).", "r²SCAN relaxation, 126 runs (162 atoms): 121 to 983 s each on 16 vCPUs (AMD EPYC, Intel Xeon).", "HSE06 single point, 4 runs (162 atoms): 377 to 1,024 s each on 16 vCPUs (AMD EPYC, Intel Xeon).", "r²SCAN relaxation (162 atoms): 635 s on 16 vCPUs (AMD EPYC)."]}